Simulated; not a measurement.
{"material": "amorphous SiO₂/largely crystalline HfO₂ with an oxide layer of Ho, at 3.6×10¹⁴ cations/cm²", "family": "thinner and thicker dipole layers between amorphous silica and largely crystalline hafnia", "design": {"dopant": "Ho", "codopant": null, "share": 50, "cations": 4}, "added_cations_1e14_per_cm2": {"Ho": 3.63}, "method": "Learned potentials made this structure. NEP89 quenched the two films, and PET-MAD relaxed them, and then, with every mass set to 25 u, melted the middle of the stack at 5000 K, held it at 3200 K for 4.5 ps, cooled it to 1400 K in 9 ps and then to 100 K, and relaxed it. r²SCAN in our DFT code at 500 eV (PAW, Γ point, dipole correction) then relaxed it for up to 12 steps, towards 0.12 eV/Å. Atoms tagged 0 stayed where the potentials put them, and those tagged 2 moved as one body. The undoped stacks' and crystalline oxides' values were calculated beforehand in our DFT code, with the same PAW files. A threshold shift is the vacuum step of a blank, which is the same stack with a layer of HfO₂, less this stack's. The learned potential is poor for open 4f shells, so it melted Y in place of Ho, and only the DFT relaxation tells the two apart. There Ho is trivalent, with its 4f electrons held in the core, so their levels are left out of the gap. The blank's layer has as many cations as this one. What HSE06 adds to the blank is taken from a blank with eight. No cell was tested for whether bonds still join the silica to the hafnia.", "check_against_measurements": "At this dose the method failed its check. With La, Al and Y, mean shifts from the blank were 0.165 V off, where predicting no shift gives 0.166, though the three came out in the measured order. From the stack with no layer, which wasn't the check's zero, they were 0.05 V off. The measured values were interpolated or scaled from other doses, and the other elements and quantities are unchecked at this one. No measured shift was compared for Ho.", "limits": "There is no silicon channel, gate metal or fixed charge, and the layer was put at the interface by hand. The potentials have no explicit long-range electrostatics. PET-MAD's energies favour large dipoles more than r²SCAN's do, so it probably exaggerates differences between layers. The slab's free faces can set its gap. The melt's height is fixed by an assumed volume for each oxide, which the added thickness mostly repeats.", "note": "This is one small glass. Its step scatters from glass to glass by 0.6 to 1.2 V, depending on the layer, so only the mean of many is a prediction. A state's shares are as our DFT code divides it among the atoms, and another division would give other shares.", "caution": "Some of these results are doubtful; see the notes after them.", "zero_of_the_shifts": "The blank only adds HfO₂ to HfO₂, which should shift nothing, yet its vacuum step lies 0.21 ± 0.05 V from that of the stack with no layer, for an unknown cause. So the zero of these shifts is unsure by about that much, and those from the blank were mostly more negative than the measured ones. This layer's mean shift is negative from the blank and positive from the stack with no layer, so the calculation doesn't show which way it moves a threshold.", "threshold_shift_of_all_cells_V": {"mean": -0.063, "standard_error": 0.062, "cells": 128, "mean_from_the_stack_with_no_layer": 0.15}, "r2SCAN": {"vacuum_step_hafnia_less_silica_eV": -1.76, "slab_gap_eV": 4.045, "highest_filled_state_shares": {"Si": 0.02, "O": 0.95, "Hf": 0.02, "Ho": 0.01}, "lowest_empty_state_shares": {"Si": 0.0, "O": 0.38, "Hf": 0.62, "Ho": 0.0}, "threshold_shift_V": 0.578, "largest_force_left_eV_per_angstrom": 0.143, "dopants": {"Ho": {"effective_coordination_number": 5.78, "oxygen_bond_angstrom": 2.279, "share_of_its_oxygens_on_Si": 0.62, "share_of_its_oxygens_on_Hf": 0.67}}, "Si_O_Si_bridges": 40, "oxygens_on_one_Si": 16, "O_O_bonds": 0}, "structure_from_the_learned_potentials": {"cell_angstrom": [10.5, 10.5, 28.0], "elements": "Si Si O O O Si O Si Si O O Si O O Si O O O O O O Si O O Si Si Si Si O O O Si O O O O Si O Si O O O O O Si O O O Si O O Si O Si O O Si O O O Si O Si O O O O O Si O Si O O O O Hf O Hf O Hf O O Hf O Hf Hf O O Hf O O O Hf O Hf O Hf O O O Hf O Hf O Hf Hf O Hf O O O O O O O O O O O O Hf O O O O Hf Hf O O Hf O O O Hf Hf Hf O Hf O O Hf O O O Ho Ho O O Ho O O O Ho O", "tags": "0110110001000111101101101011110110011101111111001001001110100000110001002121111122221222211212122111112211122121112121212212121212222122211122111111111111", "positions_angstrom": [[5.265, 9.789, 6.435], [7.496, 5.807, 9.472], [0.47, 7.336, 13.337], [4.364, 3.748, 6.84], [8.541, 5.302, 10.612], [1.133, 5.96, 12.795], [2.082, 4.79, 7.491], [4.171, 7.804, 8.449], [0.012, 1.104, 7.162], [1.019, 9.425, 11.191], [4.382, 6.175, 8.168], [0.307, 8.926, 6.171], [2.952, 1.602, 7.645], [6.961, 1.549, 16.724], [9.878, 9.463, 11.035], [0.78, 4.817, 13.875], [5.134, 7.158, 12.312], [5.263, 8.869, 7.813], [9.823, 3.028, 11.161], [9.265, 9.082, 12.5], [6.665, 4.502, 8.961], [5.289, 10.312, 12.366], [1.812, 2.942, 9.354], [0.81, 10.486, 6.274], [2.059, 8.446, 17.474], [8.231, 9.89, 6.408], [9.516, 8.013, 13.7], [5.521, 7.872, 10.941], [3.98, 7.596, 14.649], [1.16, 2.805, 15.428], [0.596, 0.721, 8.66], [8.74, 1.784, 11.258], [9.639, 8.934, 15.085], [3.448, 6.298, 5.799], [4.139, 8.991, 5.509], [4.983, 5.219, 13.931], [2.207, 10.394, 11.735], [7.452, 2.308, 10.382], [2.056, 1.378, 8.978], [6.063, 9.383, 11.274], [9.411, 8.33, 9.97], [6.506, 6.654, 16.54], [6.576, 6.982, 10.124], [8.514, 1.328, 12.769], [9.967, 4.525, 10.552], [2.745, 6.122, 12.747], [1.498, 8.148, 5.38], [10.365, 4.466, 8.967], [0.372, 4.256, 15.291], [6.758, 9.815, 5.749], [2.825, 8.132, 7.59], [6.196, 3.214, 9.862], [8.307, 6.558, 8.26], [2.994, 7.885, 5.982], [4.169, 8.02, 10.03], [2.626, 0.737, 10.378], [4.158, 6.551, 13.454], [8.932, 0.849, 6.799], [8.38, 6.926, 13.905], [9.318, 9.075, 5.481], [3.603, 5.219, 7.06], [0.397, 2.699, 7.052], [4.455, 2.186, 7.447], [5.073, 0.924, 6.61], [5.342, 3.824, 11.085], [0.549, 5.424, 11.383], [5.297, 2.321, 8.846], [10.45, 8.149, 7.589], [1.056, 3.74, 8.16], [5.45, 1.408, 12.334], [9.045, 8.014, 8.418], [8.076, 9.159, 7.84], [1.992, 5.516, 22.561], [7.004, 4.153, 16.838], [8.988, 5.516, 22.557], [9.306, 8.717, 17.18], [5.548, 6.898, 18.848], [3.894, 5.635, 18.541], [8.608, 1.727, 18.705], [7.091, 0.378, 18.462], [8.981, 2.707, 22.617], [1.986, 0.266, 22.567], [0.239, 1.558, 22.195], [0.243, 0.304, 20.611], [5.32, 3.393, 13.02], [8.994, 9.395, 21.097], [8.992, 0.267, 22.568], [0.238, 3.03, 20.808], [3.74, 6.806, 22.193], [0.978, 5.056, 16.617], [7.317, 9.284, 17.088], [5.489, 7.956, 22.62], [7.126, 5.643, 18.33], [5.485, 0.266, 22.553], [0.054, 5.653, 18.382], [7.247, 0.299, 20.611], [1.99, 4.144, 21.09], [0.062, 2.839, 17.744], [1.984, 4.675, 18.93], [1.915, 9.215, 16.066], [5.274, 2.844, 16.907], [5.474, 9.563, 18.989], [8.985, 4.141, 21.091], [7.226, 5.552, 20.611], [8.633, 2.86, 16.952], [3.73, 0.455, 18.407], [4.407, 9.83, 16.739], [5.483, 4.146, 21.094], [1.992, 2.708, 22.618], [0.669, 7.615, 17.792], [1.99, 7.958, 22.619], [9.022, 9.685, 18.988], [2.208, 9.466, 18.784], [3.482, 1.77, 16.832], [7.244, 8.276, 20.808], [2.007, 1.662, 18.79], [5.485, 5.514, 22.572], [9.064, 1.694, 15.409], [3.728, 0.297, 20.606], [9.278, 4.376, 15.588], [5.49, 9.388, 21.09], [5.482, 2.706, 22.618], [8.856, 6.839, 17.948], [3.741, 8.273, 20.8], [10.441, 10.472, 17.053], [3.735, 1.557, 22.187], [2.058, 3.152, 17.299], [3.737, 3.02, 20.792], [5.495, 4.361, 18.93], [7.239, 6.806, 22.195], [0.243, 8.276, 20.798], [0.244, 5.554, 20.606], [7.232, 3.026, 20.798], [0.03, 1.015, 18.7], [0.242, 6.81, 22.189], [1.991, 9.394, 21.092], [3.744, 5.55, 20.609], [5.506, 8.243, 17.312], [5.202, 2.489, 14.936], [3.78, 4.343, 17.001], [7.235, 1.56, 22.189], [8.995, 7.956, 22.62], [7.132, 3.567, 13.544], [5.687, 9.986, 13.917], [3.553, 9.668, 14.687], [7.265, 5.405, 14.791], [9.345, 0.417, 10.575], [3.69, 9.803, 12.248], [7.117, 1.272, 14.365], [5.383, 1.616, 18.625], [8.913, 4.514, 18.854], [3.342, 7.392, 17.574], [0.248, 0.54, 14.892], [1.747, 0.39, 13.237]]}, "structure_after_r2SCAN": {"cell_angstrom": [10.5, 10.5, 28.0], "elements": "Si Si O O O Si O Si Si O O Si O O Si O O O O O O Si O O Si Si Si Si O O O Si O O O O Si O Si O O O O O Si O O O Si O O Si O Si O O Si O O O Si O Si O O O O O Si O Si O O O O Hf O Hf O Hf O O Hf O Hf Hf O O Hf O O O Hf O Hf O Hf O O O Hf O Hf O Hf Hf O Hf O O O O O O O O O O O O Hf O O O O Hf Hf O O Hf O O O Hf Hf Hf O Hf O O Hf O O O Ho Ho O O Ho O O O Ho O", "tags": "0110110001000111101101101011110110011101111111001001001110100000110001002121111122221222211212122111112211122121112121212212121212222122211122111111111111", "positions_angstrom": [[5.265, 9.789, 6.435], [7.494, 5.807, 9.474], [0.163, 7.278, 13.19], [4.364, 3.748, 6.84], [8.549, 5.305, 10.605], [0.951, 5.944, 12.77], [2.082, 4.79, 7.491], [4.171, 7.804, 8.449], [0.012, 1.104, 7.162], [0.882, 9.423, 11.072], [4.382, 6.175, 8.168], [0.307, 8.926, 6.171], [2.952, 1.602, 7.645], [6.38, 1.389, 16.452], [9.755, 9.502, 10.967], [0.457, 4.75, 13.725], [4.96, 7.106, 12.341], [5.263, 8.869, 7.813], [9.788, 3.027, 11.164], [9.147, 9.166, 12.453], [6.665, 4.502, 8.961], [5.039, 10.23, 12.271], [1.81, 2.94, 9.358], [0.81, 10.486, 6.274], [1.504, 8.186, 17.088], [8.231, 9.89, 6.408], [9.156, 7.847, 13.446], [5.431, 7.779, 10.968], [4.041, 7.64, 14.763], [0.612, 2.562, 15.103], [0.596, 0.721, 8.66], [8.677, 1.817, 11.282], [9.086, 8.64, 14.869], [3.448, 6.298, 5.799], [4.139, 8.991, 5.509], [4.709, 5.133, 13.901], [2.043, 10.375, 11.665], [7.357, 2.369, 10.5], [2.056, 1.378, 8.978], [5.929, 9.304, 11.28], [9.311, 8.313, 9.98], [6.378, 6.532, 16.17], [6.533, 6.92, 10.183], [8.54, 1.322, 12.814], [9.963, 4.517, 10.534], [2.526, 6.254, 12.96], [1.498, 8.148, 5.38], [10.365, 4.466, 8.967], [-0.113, 4.03, 15.018], [6.758, 9.815, 5.749], [2.825, 8.132, 7.59], [6.132, 3.249, 9.87], [8.307, 6.558, 8.26], [2.994, 7.885, 5.982], [4.108, 7.967, 10.029], [2.589, 0.727, 10.373], [4.013, 6.565, 13.54], [8.932, 0.849, 6.799], [8.05, 6.727, 13.366], [9.318, 9.075, 5.481], [3.603, 5.219, 7.06], [0.397, 2.699, 7.052], [4.455, 2.186, 7.447], [5.073, 0.924, 6.61], [5.155, 3.852, 10.998], [0.608, 5.398, 11.29], [5.297, 2.321, 8.846], [10.45, 8.149, 7.589], [1.056, 3.74, 8.16], [5.159, 1.324, 12.126], [9.045, 8.014, 8.418], [8.076, 9.159, 7.84], [1.412, 5.227, 22.222], [6.45, 3.97, 16.507], [8.407, 5.227, 22.219], [8.708, 8.444, 16.902], [4.984, 6.617, 18.287], [3.309, 5.38, 18.198], [8.045, 1.426, 18.418], [6.473, 0.115, 18.133], [8.401, 2.417, 22.278], [1.406, -0.024, 22.228], [-0.342, 1.268, 21.856], [-0.338, 0.015, 20.273], [4.869, 3.296, 12.882], [8.414, 9.106, 20.759], [8.412, -0.022, 22.23], [-0.342, 2.741, 20.47], [3.16, 6.516, 21.855], [0.426, 4.769, 16.391], [6.755, 9.097, 16.751], [4.909, 7.666, 22.282], [6.613, 5.431, 17.974], [4.905, -0.024, 22.215], [-0.476, 5.439, 18.115], [6.667, 0.009, 20.272], [1.41, 3.854, 20.751], [-0.479, 2.512, 17.449], [1.421, 4.381, 18.634], [1.55, 8.976, 15.685], [4.71, 2.64, 16.659], [4.907, 9.274, 18.677], [8.405, 3.852, 20.753], [6.645, 5.263, 20.272], [8.082, 2.661, 16.778], [3.18, 0.18, 18.118], [4.023, 9.724, 16.494], [4.902, 3.856, 20.755], [1.412, 2.419, 22.279], [0.111, 7.347, 17.358], [1.41, 7.669, 22.281], [8.459, 9.425, 18.672], [1.633, 9.177, 18.426], [2.93, 1.492, 16.484], [6.664, 7.987, 20.47], [1.453, 1.364, 18.476], [4.905, 5.224, 22.233], [8.558, 1.405, 15.342], [3.147, 0.007, 20.267], [8.787, 4.129, 15.254], [4.91, 9.098, 20.752], [4.902, 2.417, 22.279], [8.344, 6.635, 17.895], [3.16, 7.983, 20.462], [9.944, 10.116, 16.706], [3.154, 1.267, 21.848], [1.484, 2.848, 17.004], [3.156, 2.731, 20.454], [4.92, 4.105, 18.585], [6.659, 6.516, 21.857], [-0.338, 7.987, 20.46], [-0.336, 5.264, 20.268], [6.652, 2.737, 20.46], [-0.529, 0.675, 18.336], [-0.338, 6.52, 21.85], [1.411, 9.105, 20.753], [3.164, 5.26, 20.271], [4.985, 7.958, 16.738], [4.648, 2.267, 14.654], [3.182, 4.092, 16.675], [6.655, 1.27, 21.851], [8.414, 7.666, 22.282], [6.693, 3.366, 13.391], [5.403, 9.97, 13.829], [3.176, 9.873, 14.579], [6.998, 5.26, 14.477], [9.22, 0.459, 10.527], [3.456, 9.678, 12.196], [6.721, 1.24, 14.176], [4.794, 1.387, 18.348], [8.376, 4.224, 18.477], [2.752, 7.118, 17.234], [-0.415, 0.32, 14.43], [1.515, 0.416, 13.115]]}, "notes_on_the_results": {"known_limit": "Where our DFT code holds a lanthanide's 4f shell in the core, it uses pslibrary's PAW files with an added f projector. That projector was set by agreement with VASP, so a repeat in VASP isn't wholly independent. "}, "run_times": ["melt and quench of 2 cells with the learned potential PET-MAD, 64 runs (154 atoms): 1,901 to 5,498 s each on 4 vCPUs (AMD EPYC, Intel Xeon).", "r²SCAN relaxation in our DFT code, 128 runs (154 atoms): 103 to 530 s each on 16 vCPUs (AMD EPYC, Intel Xeon).", "HSE06 single point in our DFT code, 4 runs (154 atoms): 610 to 1,066 s each on 16 vCPUs (AMD EPYC, Intel Xeon)."]}